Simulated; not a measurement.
{"formula": "ZrO2", "space_group": "P4_2/nmc", "property": "a dopant's or impurity's charge states, levels and formation energy", "of": {"defect": "F on O's site"}, "series": ["Guests on O's site in ZrO2 (P4_2/nmc)", "F on O's site in different crystals"], "results": {"r²SCAN": {"method": {"name": "r²SCAN supercell at one k-point, searched from several starting structures in PBEsol, corrected for its size, and set against HSE06's band edges, with the energies of the states that are stable or nearly so from a larger supercell of 144 atoms", "program": "VASP 6.6.1 for the supercells and the alignment of the band edges, and our DFT code for the host's permittivities, gap in HSE06 and competing phases, with our own scripts for the search, the relaxations and the size correction", "known_error": "As it's run here, 16 levels of single donors were 0.12 eV from measured ones on average, or 39% of their mean depth. It gave no value for 4 more, which may be the harder ones. The tests of the method as it's run here weren't blind: the calculation, and our rules for which values count, were refined after results on those cases had been seen, though nothing was fitted to them. With earlier builds and no larger supercell, a blind test missed our pass mark on 20 donors, whose depths were 0.15 eV from measured ones on average (75% of the mean depth). Formation energies were checked only for 8 interstitial 3d metals in Si, and were 0.43 eV (16%) from measured ones on average, and mostly too low.", "formation_energies": "They are VASP's, all lowered by 0.07 eV, which is our DFT code's difference from it on single points at a charge of +1, each with its own elements. That is because VASP's PAW files here are lighter."}, "values": {"host_band_gap_in_HSE06_eV": 5.71, "stable_charges": [1, -1], "further_charges_may_be_stable": true, "transition_levels": [{"charges": "+1/-1", "above_valence_band_eV": 5.36, "below_conduction_band_eV": 0.35}], "formation_energy_with_fermi_level_at_valence_band_top_eV": {"+1": -4.51, "-1": 6.21}, "formation_energy_with_fermi_level_in_mid_gap_eV": -1.65, "growth_for_these_energies": {"favours_the_defect": "most", "chemical_potentials_from_elements_at_0_K_eV": {"F": -4.95, "O": -5.34}, "in_equilibrium_with": ["solid ZrO (structure by analogy)", "solid ZrF₄ from the Materials Project"]}}, "bader_charges": {"method": "Bader's partition of r²SCAN's density in our DFT code, on VASP's structures and spins, in units of e. They are usually much smaller than formal charges.", "by_the_cell's_charge": {"+1": {"guest": -0.82, "atom_that_it_replaces": -1.35, "nearest_neighbours": [{"element": "Zr", "count": 4, "mean_charge": 2.71, "in_the_perfect_crystal": 2.7}, {"element": "O", "count": 6, "mean_charge": -1.35, "in_the_perfect_crystal": -1.35}]}, "−1": {"guest": -0.81, "atom_that_it_replaces": -1.35, "nearest_neighbours": [{"element": "Zr", "count": 3, "mean_charge": 2.6, "in_the_perfect_crystal": 2.7}, {"element": "O", "count": 3, "mean_charge": -1.34, "in_the_perfect_crystal": -1.35}]}}}, "second_code": {"method": "Our DFT code repeated the stable states in r²SCAN as single points on VASP's structures and spins, with its own PAW files and its own energies of the elements. It then searched each for a lower electronic state, with the spin free and the atoms held. The structures, the band edges, any change in a larger supercell and any hydrogen-like estimate are taken from the first calculation, so those aren't checked.", "levels_above_valence_band": {"(+1/−1)": {"VASP_eV": 5.36, "dft_eV": 5.34, "difference_as_percent_of_the_gap": -0.3}}, "formation_energy_from_the_elements_in_mid_gap": {"VASP_eV": -1.19, "dft_eV": -1.26, "difference_as_percent": -6.1}, "search_by_charge": {"+1": "It found no state more than 0.05 eV lower.", "−1": "It found no state more than 0.05 eV lower."}}}, "HSE06": {"method": {"name": "HSE06 supercell at one k-point, with the atoms relaxed from where r²SCAN left them after a search in PBEsol, and corrected for its size, with r²SCAN's changes of energy in a larger supercell of 144 atoms", "program": "Our DFT code, after the semilocal runs in VASP 6.6.1, with our own scripts for the search, the relaxations and the size correction", "known_error": "As it's run here, 19 levels of single donors were 0.10 eV from measured ones on average, or 32% of their mean depth. It gave no value for 1 more, which may be the harder ones. The tests of the method as it's run here weren't blind: the calculation, and our rules for which values count, were refined after results on those cases had been seen, though nothing was fitted to them. With an earlier build of VASP, no larger supercell and the atoms held, a blind test missed our pass mark on 20 donors, whose depths were 0.13 eV from measured ones on average (59% of the mean depth)."}, "values": {"host_band_gap_eV": 5.71, "stable_charges": [1, -1], "transition_levels": [{"charges": "+1/-1", "above_valence_band_eV": 5.38, "below_conduction_band_eV": 0.32}]}}, "DD-RSH-CAM": {"method": {"name": "DD-RSH-CAM supercell at one k-point, with the atoms relaxed from where r²SCAN left them after a search in PBEsol, and corrected for its size, with r²SCAN's changes of energy in a larger supercell of 144 atoms", "program": "Our DFT code, after the semilocal runs in VASP 6.6.1, with our own scripts for the search, the relaxations and the size correction", "known_error": "As it's run here, 20 levels of single donors were 0.15 eV from measured ones on average, or 50% of their mean depth, and mostly too deep. The tests of the method as it's run here weren't blind: the calculation, and our rules for which values count, were refined after results on those cases had been seen, though nothing was fitted to them. With an earlier build of VASP, no larger supercell and the atoms held, a blind test missed our pass mark on 17 donors, whose depths were 0.19 eV from measured ones on average (79% of the mean depth)."}, "values": {"host_band_gap_eV": 6.64, "stable_charges": [1, -1], "transition_levels": [{"charges": "+1/-1", "above_valence_band_eV": 6.02, "below_conduction_band_eV": 0.62}]}}}, "formation_energy_from_the_elements_in_mid_gap": {"about": "The guest comes from its element at 0 K, and any atom that it replaces returns to its own, so no compound limits their chemical potentials. The Fermi level is in the middle of HSE06's gap, and each method has its own lowest charge there. The elements have r²SCAN's structures and magnetic orders in each method, but for weak moments and moves worth under 0.05 eV, and any change that r²SCAN found in a larger supercell is added in each. Unless it's noted otherwise, the r²SCAN and rev-vdW-DF2 values are VASP's, shifted by our DFT code's difference from it on single points in r²SCAN. The HSE06 value comes from the same code and supercells as its levels, with no dispersion forces. The rev-vdW-DF2 value comes from single points in VASP on r²SCAN's structures and spins, at each charge within 0.5 eV of the lowest in r²SCAN. HSE06's and rev-vdW-DF2's formation energies haven't been checked against measurements.", "r²SCAN": {"program": "VASP, shifted towards our DFT code", "charge": 1, "energy_eV": -1.26}, "HSE06": {"program": "our DFT code", "charge": 1, "energy_eV": -1.28, "by_charge_with_fermi_level_at_valence_band_top_eV": {"+1": -4.14, "−1": 6.63}}, "rev-vdW-DF2": {"program": "VASP, shifted towards our DFT code", "charge": 1, "energy_eV": -0.99}, "agreement": {"on_the_sign": "they agree", "spread_eV": 0.29, "spread_as_percent_of_the_mean_size": 25}}, "explaining_quantities": {"about": "These are for the first supercell, and the charges that came out stable, except those whose energy is only an estimate. Each functional relaxes from the last one's structure, and stops once it's predicted to gain under 8 meV more (16 in r²SCAN, after its first step), so distances may be a few hundredths of an Å off its own minimum, or still the last one's. One k-point can split bonds that should be equal, by as much as 6% for a soft centre in a narrow gap, and so a splitting of that size doesn't show a real distortion. A guest's move off its site may be false too. Orbitals are Kohn–Sham ones at the supercell's one k-point, which misses the band edges, and count from that functional's own valence-band top with no correction for the cell's charge, so they aren't transition levels. The nearest atoms needn't all be bonded.", "host_band_edges_on_r²SCAN's_structure_with_the_mean_potentials_aligned": {"r²SCAN": {"valence_band_top_eV": 0.0, "conduction_band_bottom_eV": 4.59}, "HSE06": {"valence_band_top_eV": -0.72, "conduction_band_bottom_eV": 4.99}}, "host_static_permittivity_in_r²SCAN_principal_values": [18.0, 76.2, 76.2], "r²SCAN": {"moments_and_shares": "within VASP's atomic spheres", "nearest_atoms_of_the_replaced_atom_Å": {"Zr": [2.08, 2.08, 2.39, 2.39]}, "by_charge": {"+1": {"no_atom_moved_in_this_functional": true, "nearest_atoms_Å": {"Zr": [2.18, 2.19, 2.55, 2.56], "O": [2.51, 2.54, 2.54, 2.55, 2.55, 2.65]}, "guest_off_its_site_Å": 0.11, "largest_move_of_a_host_atom_Å": 0.16, "the_cell's_moment_μB": 0, "highest_filled_orbital": {"eV": -0.07, "percent_on_the_guest": 0}, "lowest_empty_orbital": {"eV": 4.71, "percent_on_the_guest": 0}}, "-1": {"nearest_atoms_Å": {"Zr": [2.2, 2.5], "O": [2.53, 2.57, 2.59, 2.61]}, "guest_off_its_site_Å": 0.46, "largest_move_of_a_host_atom_Å": 0.52, "the_cell's_moment_μB": 0, "highest_filled_orbital": {"eV": 3.45, "percent_on_the_guest": 0}, "lowest_empty_orbital": {"eV": 4.47, "percent_on_the_guest": 0}}}}, "HSE06": {"moments_and_shares": "Hirshfeld's and Voronoi's, in our DFT code", "nearest_atoms_of_the_replaced_atom_Å": {"Zr": [2.07, 2.07, 2.4, 2.4]}, "by_charge": {"+1": {"nearest_atoms_Å": {"Zr": [2.18, 2.18, 2.57, 2.58], "O": [2.51, 2.55, 2.55, 2.55, 2.56, 2.65]}, "guest_off_its_site_Å": 0.12, "largest_move_of_a_host_atom_Å": 0.16, "the_cell's_moment_μB": 0, "highest_filled_orbital": {"eV": -0.1, "percent_on_the_guest": 0}, "lowest_empty_orbital": {"eV": 5.85, "percent_on_the_guest": 0}}, "-1": {"nearest_atoms_Å": {"Zr": [2.21, 2.51], "O": [2.54, 2.57, 2.59, 2.63]}, "guest_off_its_site_Å": 0.45, "largest_move_of_a_host_atom_Å": 0.52, "the_cell's_moment_μB": 0, "highest_filled_orbital": {"eV": 3.97, "percent_on_the_guest": 0}, "lowest_empty_orbital": {"eV": 5.61, "percent_on_the_guest": 0}}}}, "DD-RSH-CAM": {"moments_and_shares": "Hirshfeld's and Voronoi's, in our DFT code", "nearest_atoms_of_the_replaced_atom_Å": {"Zr": [2.06, 2.06, 2.41, 2.41]}, "by_charge": {"+1": {"nearest_atoms_Å": {"Zr": [2.17, 2.17, 2.58, 2.59], "O": [2.51, 2.56, 2.56, 2.56, 2.57, 2.66]}, "guest_off_its_site_Å": 0.12, "largest_move_of_a_host_atom_Å": 0.16, "the_cell's_moment_μB": 0, "highest_filled_orbital": {"eV": -0.11, "percent_on_the_guest": 0}, "lowest_empty_orbital": {"eV": 6.79, "percent_on_the_guest": 0}}, "-1": {"nearest_atoms_Å": {"Zr": [2.21, 2.51], "O": [2.55, 2.57, 2.6, 2.63]}, "guest_off_its_site_Å": 0.43, "largest_move_of_a_host_atom_Å": 0.5, "the_cell's_moment_μB": 0, "highest_filled_orbital": {"eV": 4.37, "percent_on_the_guest": 0}, "lowest_empty_orbital": {"eV": 6.55, "percent_on_the_guest": 0}}}}}, "structure": {"host": {"relaxed_in": "r²SCAN", "relaxed_by": "our DFT code", "origin_choice": 2, "cell": {"a": 3.601, "c": 5.227}, "sites": [["Zr", "2a", 0.75, 0.25, 0.75], ["O", "4d", 0.25, 0.25, 0.0532]], "starting_structure": "a calculated one from the Materials Project"}, "defect_in_r²SCAN": {"supercell_vectors_Å": [[3.601, 7.202, -5.227], [3.601, 7.202, 5.227], [7.202, -3.601, -5.227]], "the_16_nearest_atoms_from_the_guest_by_charge_Å": {"+1": [["Zr", -0.01, -1.94, 1.0], ["Zr", 0.02, 1.95, 1.0], ["O", 0.01, 0.0, 2.51], ["O", -1.71, -1.77, -0.63], ["O", -1.72, 1.77, -0.64], ["O", 1.71, 1.78, -0.63], ["O", 1.73, -1.76, -0.64], ["Zr", -1.86, -0.01, -1.74], ["Zr", 1.88, 0.01, -1.74], ["O", 0.01, 0.0, -2.65], ["O", -1.79, 1.81, 1.97], ["O", 1.81, -1.81, 1.97], ["O", -1.82, -1.81, 1.98], ["O", 1.83, 1.82, 1.99], ["O", -3.59, -0.01, -0.16], ["O", 3.59, 0.02, -0.16]], "-1": [["Zr", -0.13, 1.96, 0.82], ["Zr", -0.22, -2.11, 0.58], ["Zr", 1.61, 0.05, -1.91], ["O", 1.56, -1.79, -0.87], ["O", -0.14, 0.47, 2.52], ["O", 1.55, 1.88, -0.88], ["O", -1.84, -1.65, -0.82], ["O", -0.26, -0.26, -2.64], ["O", -1.9, 1.71, -0.85], ["O", 1.53, -1.62, 1.76], ["O", -1.79, -1.54, 1.87], ["Zr", -2.2, 0.03, -2.09], ["O", 1.74, 1.9, 1.74], ["O", 3.28, 0.09, -0.43], ["O", -2.02, 2.03, 1.68], ["Zr", 1.76, 0.14, 3.16]]}}}, "notes": {"on all the methods": ["Charges from +1 to −1 were calculated, in a supercell of 60 atoms whose images lie 9.6 Å apart. There, at one mean-value k-point, away from Γ, VASP relaxed 30 defect structures with PBEsol, and then, with r²SCAN, the best at each charge that the defect held. A relaxation stops, often at its first step in the second functional, once it is predicted to gain under 4 meV more in the first or 8 meV in the second (16 after its first step), and that gain is counted. One that runs out of steps may have up to 50 meV left. The size correction (after Kumagai and Oba) uses a static permittivity of 18 to 76 by axis. Of the structures in PBEsol, 16 began from random distortions, at charges of +1 and −1, and four of these came to no usable end. Where PBEsol left other forms near the best there, the lowest few were relaxed in r²SCAN too. Last, one in PBEsol began from the best structure of a nearby charge. That stage, with its finds carried to nearby charges, lowered the first supercell's own state by 0.68 eV at −1. Since the first supercell's size can decide between close structures, one more of them, at a charge of −1, was relaxed in r²SCAN in a larger one too. No clearly lower state came of that.", "Only the nearest neighbours are listed, so longer bonds may be left out.", "Every value leaves out spin–orbit coupling, which in r²SCAN hardly changes the host's gap.", "The host was relaxed with its symmetry kept. On a coarser k-mesh that both codes took, VASP's gap with the supercell's PAW files differs from our DFT code's in HSE06 by +0.002 eV (+0.0%), and in DD-RSH-CAM by +0.007 eV (+0.1%).", "DD-RSH-CAM's share of exact exchange comes from the electronic permittivity in r²SCAN, and wasn't made self-consistent. Fitted to the screening in the random-phase approximation on r²SCAN's bands, its inverse range is 1.49 Å⁻¹.", "The search can still miss a lower structure. In 91 settled defects of a random sample, twelve further random starting structures at each charge that they held lowered the least energy at some Fermi level by over 0.1 eV in 11, in r²SCAN's first supercell. The median of those falls was 0.4 eV (17% of the gap), and the largest 1.9 eV. Counting unstable charges too, 27 of 424 states fell by over 0.1 eV. This record's values include no such further random structures.", "To scale any error here, 0.1 eV is 1.8% of this crystal's gap in HSE06. The tests and other runs of ours that the methods' notes cite mostly used earlier builds of the programs."], "on r²SCAN": ["Aligned by the mean electrostatic potential, HSE06's valence-band top lies 0.72 eV below r²SCAN's, and its conduction-band bottom 0.40 eV above r²SCAN's, whose gap is 4.59 eV with the supercell's settings. Unless it is said below, a deep level stays put while those edges move, so its depth changes by that edge's shift.", "With r²SCAN, VASP also relaxed the states that are stable or nearly so in a larger supercell, of 144 atoms whose images lie 12.7 Å apart, and corrected them likewise. That changed their energies by −0.03 eV at +1, −0.02 eV at 0 with the electron trapped and +0.38 eV at −1. The results include those changes, while the structures are the first cell's. Any other charge takes the change of the nearest one that was repeated without a trapped carrier. Counting from the valence-band top, the first cell alone gave (+1/−1) at 5.15 eV. A still larger cell might move (+1/−1) by up to as much again, either way.", "The level (+1/−1) takes more than one electron at once, but there the charge 0 lies 0.03 eV higher with its electron self-trapped (and its self-interaction taken out), so near that a negative U isn't shown.", "At a charge of +1, it has 4 Zr at 2.18 to 2.56 Å and 6 O at 2.51 to 2.65 Å, where O had 4 Zr at 2.07 to 2.40 Å and 6 O at 2.61 Å.", "The following capture's numbers are only for information, and aren't settled, since one of its two states is never stable. At a charge of 0 the defect can capture a hole from the valence-band top, which frees 5.39 eV. The atoms then move, by 1.4 amu^½ Å in mass-weighted distance, and give 0.88 eV to phonons, so the emission peaks at 4.51 eV. That relaxation includes its change of +0.13 eV from the first supercell to the larger one in r²SCAN. Of the first supercell's 0.75 eV, 0.33 eV is the correction for the cell's size, mostly for the ions' polarisation beyond it. The motion and its forces are only those within the cell. By the forces that set off that motion, the phonons' mean energy is 70 meV, and so the Huang–Rhys factor is 13. That makes the band 0.59 eV wide at half its height in the cold, and 0.63 eV at 300 K. The two states' parabolas cross 5.8 eV up, which is the classical barrier to capture without light. Any error in HSE06's gap passes into these energies. This capture is at the level (+1/0), 5.39 eV above the valence-band top and 0.31 eV below the conduction-band bottom. That isn't among the levels above, since the state at a charge of 0 misses being stable by 0.03 eV where it comes nearest. In that state the electron traps itself. 73% of its orbital is on one Zr. The Zr's 7 bonds to O, of 2.04 to 2.47 Å, change by between −0.02 and +0.10 Å, and its bond to F, of 2.19 Å, lengthens by 0.03 Å.", "With the Fermi level at the valence-band top, the formation energy is 0.89 eV at a charge of 0. By these runs that charge is never stable.", "F₂ and O₂ are taken as no richer than at 1000 K and 1 bar, and all else is at 0 K. With the Fermi level less than 4.51 eV above the valence-band top its energy is below zero, so it would form until it had pushed the Fermi level back.", "HSE06 often makes so wide a gap too narrow, by a few tenths of an eV or, in the widest, by over 2 eV, so levels may lie further from one edge or both than is given, and one just inside the true gap may be missed. The edges' error also passes into the formation energies of charged states, and of those with a shallow or localised carrier.", "The chemical potentials rest on energies at 0 K in r²SCAN, by our DFT code, of the elements, the host and any competing phases, each relaxed within its symmetry and searched for lower magnetic states in small cells. Those phases were picked from lists of known and predicted crystals by earlier calculations and learned potentials' estimates, so one may have been missed. Unmeasured cells that seem to be only the host with a little of the guest weren't counted.", "Between the charges +1 and −1 this F's Bader charge changes by only 0.01 e, so the carriers that make that difference probably lie mostly on the host's atoms."], "on HSE06": ["Our DFT code then relaxed the perfect cell and three of the defect's structures in HSE06, on the same lattice. The perfect cell's atoms moved by up to 0.02 Å, which gained 0.02 eV, and the defect's structures were given the same moves beforehand. The valence-band top and the gap of 5.71 eV are HSE06's by our DFT code for the crystal's own cell, whose atoms were relaxed likewise, but on a k-mesh and with its symmetry kept. That hardly changed the gap.", "At each structure's end our DFT code searched for a lower electronic state, with the net spin free. The atoms were held in that search, so it can miss a state that is lower only once they have moved. For the states that count it found none more than 0.03 eV lower.", "With r²SCAN, VASP also relaxed the states that are stable or nearly so in a larger supercell, of 144 atoms whose images lie 12.7 Å apart, and corrected them likewise. That changed their energies by −0.03 eV at +1, −0.02 eV at 0 and +0.38 eV at −1. HSE06 wasn't run in that cell, and its energies at those charges are given the same changes. A still larger cell might move a level by up to as much again, either way. Any other charge takes the change of the nearest one that was repeated without a trapped carrier. Where its own electron is spread and not trapped, that state takes the change of the one without it.", "As the Fermi level rises through the gap, the defect's charge goes from +1 to −1. (+1/−1) lies 5.38 eV above the valence-band top and 0.32 eV below the conduction-band bottom. It takes more than one electron at once (negative U), and there the charge 0 lies 0.29 eV higher.", "Counting from the valence-band top, the study from r²SCAN's energies, in the same gap, has (+1/−1) at 5.36 eV.", "At a charge of +1, it has 4 Zr at 2.18 to 2.58 Å and 6 O at 2.51 to 2.65 Å, where O had 4 Zr at 2.07 to 2.41 Å and 6 O at 2.61 Å.", "The defect's own relaxation in HSE06 gained 0.00 eV at +1, 0.02 eV at 0 and 0.03 eV at −1.", "The following capture's numbers are only for information, and aren't settled, since one of its two states isn't counted as stable. At a charge of −1 the defect can capture a hole from the valence-band top, which frees 5.10 eV. Its luminescence isn't settled, since the larger supercell changed its two charges' energies unequally, and gave no relaxation energy that applies to it, so these numbers are only for information. The atoms then move, by 9.9 amu^½ Å in mass-weighted distance, and give 0.70 eV to phonons, so the emission peaks at 4.40 eV. Of that relaxation, 0.27 eV is the correction for the cell's size, mostly for the ions' polarisation beyond it. The motion and its forces are only those within the cell. By the forces that set off that motion, the phonons' mean energy is 65 meV, and so the Huang–Rhys factor is 11. That makes the band 0.50 eV wide at half its height in the cold, and 0.55 eV at 300 K. The two states' parabolas cross 6.9 eV up, which is the classical barrier to capture without light. Any error in HSE06's gap passes into these energies. This capture is at the level (0/−1), 5.10 eV above the valence-band top and 0.61 eV below the conduction-band bottom. That isn't among the levels above, since the state at a charge of 0 misses being stable by 0.29 eV where it comes nearest. In that state, with one unpaired electron and 61% of the atoms' spin on one Zr, it has 4 Zr at 2.17 to 2.57 Å and 6 O at 2.51 to 2.62 Å, where O had 4 Zr at 2.07 to 2.41 Å and 6 O at 2.61 Å.", "HSE06 often makes so wide a gap too narrow, by a few tenths of an eV or, in the widest, by over 2 eV, so levels may lie further from one edge or both than is given, and one just inside the true gap may be missed."], "on DD-RSH-CAM": ["Our DFT code then relaxed the perfect cell and three of the defect's structures in DD-RSH-CAM, on the same lattice. The perfect cell's atoms moved by up to 0.03 Å, which gained 0.08 eV, and the defect's structures were given the same moves beforehand. The valence-band top and the gap of 6.64 eV are DD-RSH-CAM's by our DFT code for the crystal's own cell, whose atoms were relaxed likewise, but on a k-mesh and with its symmetry kept. That widened the gap by 0.03 eV. DD-RSH-CAM's share of exact exchange falls from 100% at short range to 20% at long range, which is the inverse of the crystal's electronic permittivity, and is half way between at 0.3 Å. Where a band edge is made of d levels whose shell isn't full, DD-RSH-CAM's gap can be far too wide: by 1 to 3 eV in the monoxides from MnO to NiO (Liu et al., 2020, J. Phys.: Condens. Matter 32, 015502). In our tests it is 0.7 eV too wide in TiO₂, whose shell is empty, and in LiCoO₂, whose cobalt has no moment, it is 6.5 eV where HSE06 gives 4.2.", "At each structure's end our DFT code searched for a lower electronic state, with the net spin free. The atoms were held in that search, so it can miss a state that is lower only once they have moved. For the states that count it found none more than 0.03 eV lower.", "With r²SCAN, VASP also relaxed the states that are stable or nearly so in a larger supercell, of 144 atoms whose images lie 12.7 Å apart, and corrected them likewise. That changed their energies by −0.03 eV at +1, −0.02 eV at 0 and +0.38 eV at −1. DD-RSH-CAM wasn't run in that cell, and its energies at those charges are given the same changes. A still larger cell might move a level by up to as much again, either way. Any other charge takes the change of the nearest one that was repeated without a trapped carrier. Where its own electron is spread and not trapped, that state takes the change of the one without it.", "As the Fermi level rises through the gap, the defect's charge goes from +1 to −1. (+1/−1) lies 6.02 eV above the valence-band top and 0.62 eV below the conduction-band bottom. It takes more than one electron at once (negative U), and there the charge 0 lies 0.24 eV higher.", "Counting from the valence-band top, the study from r²SCAN's energies, in HSE06's gap of 5.7 eV, has (+1/−1) at 5.36 eV. That puts (+1/−1) 0.35 eV below HSE06's conduction-band bottom.", "At a charge of +1, it has 4 Zr at 2.17 to 2.59 Å and 5 O at 2.51 to 2.57 Å, where O had 4 Zr at 2.06 to 2.42 Å and 5 O at 2.62 Å.", "The defect's own relaxation in DD-RSH-CAM gained 0.01 eV at +1, 0.04 eV at 0 and 0.07 eV at −1.", "The following capture's numbers are only for information, and aren't settled, since one of its two states isn't counted as stable. At a charge of −1 the defect can capture a hole from the valence-band top, which frees 5.78 eV. Its luminescence isn't settled, since the larger supercell changed its two charges' energies unequally, and gave no relaxation energy that applies to it, so these numbers are only for information. The atoms then move, by 9.6 amu^½ Å in mass-weighted distance, and give 0.75 eV to phonons, so the emission peaks at 5.04 eV. Of that relaxation, 0.27 eV is the correction for the cell's size, mostly for the ions' polarisation beyond it. The motion and its forces are only those within the cell. By the forces that set off that motion, the phonons' mean energy is 63 meV, and so the Huang–Rhys factor is 12. That makes the band 0.51 eV wide at half its height in the cold, and 0.56 eV at 300 K. The two states' parabolas cross 8.5 eV up, which is the classical barrier to capture without light. Any error in DD-RSH-CAM's gap passes into these energies. This capture is at the level (0/−1), 5.78 eV above the valence-band top and 0.85 eV below the conduction-band bottom. That isn't among the levels above, since the state at a charge of 0 misses being stable by 0.24 eV where it comes nearest. In that state, with one unpaired electron and 68% of the atoms' spin on one Zr, it has 4 Zr at 2.15 to 2.60 Å and 5 O at 2.50 to 2.60 Å, where O had 4 Zr at 2.06 to 2.42 Å and 5 O at 2.62 Å."]}, "run_times": ["HSE06 single point, with a search for lower states, in our DFT code (60 atoms): 186 s on 8 vCPUs (AMD EPYC).", "HSE06 relaxation, with a search for lower states, in our DFT code, 5 runs (60 atoms): 112 to 1,239 s each on 8 vCPUs (AMD EPYC, Intel Xeon).", "HSE06 band edges of the host in our DFT code (6 atoms): 7 s on 16 vCPUs (AMD EPYC).", "HSE06 relaxation of the host's own cell in our DFT code (6 atoms): 18 s on 8 vCPUs (AMD EPYC).", "HSE06 band edges of the host in our DFT code (6 atoms): 16 s on 8 vCPUs (AMD EPYC).", "DD-RSH-CAM single point, with a search for lower states, in our DFT code (60 atoms): 276 s on 8 vCPUs (AMD EPYC).", "DD-RSH-CAM relaxation, with a search for lower states, in our DFT code, 5 runs (60 atoms): 160 to 1,315 s each on 8 vCPUs (AMD EPYC, Intel Xeon).", "DD-RSH-CAM band edges of the host in our DFT code (6 atoms): 8 s on 16 vCPUs (AMD EPYC).", "DD-RSH-CAM relaxation of the host's own cell in our DFT code (6 atoms): 31 s on 8 vCPUs (Intel Xeon).", "DD-RSH-CAM band edges of the host in our DFT code (6 atoms): 13 s on 8 vCPUs (AMD EPYC).", "HSE06 single point, with a search for lower states, in our DFT code (60 atoms): 12 s on one H200.", "DD-RSH-CAM single point, with a search for lower states, in our DFT code (60 atoms): 26 s on one H200.", "HSE06 single point of a reference in our DFT code, 2 runs (2 atoms): 5 to 10 s each on 8 vCPUs (AMD EPYC).", "r²SCAN single point, with a search for lower states, in our DFT code, 3 runs (60 atoms): 41 to 52 s each on 8 vCPUs (AMD EPYC, Intel Xeon).", "r²SCAN single point of a reference in our DFT code, 2 runs (2 atoms): 5 to 12 s each on 8 vCPUs (AMD EPYC)."]}